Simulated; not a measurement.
{"formula": "NaBePO4", "space_group": "P2_1/c", "property": "relaxed structure and ground state", "method": {"name": "r²SCAN0", "program": "dft", "in_general": "The crystal is relaxed with density functional theory in a plane-wave PAW code, using r²SCAN0, a hybrid of r²SCAN with a quarter of exact exchange, with spin. DFT starts from a learned potential's guess (PET-MAD or PET-OMat) where that lies near the starting structure, and from the starting structure too where the guess goes far. A few collinear magnetic orders are tried wherever a moment survives, and the relaxation keeps the starting symmetry unless such an order lowers it. All this is at 0 K, for perfectly ordered crystals, without zero-point energy, spin–orbit coupling, a Hubbard U or long-range dispersion forces. Here r²SCAN relaxes each crystal first and searches its magnetic orders. r²SCAN0 then relaxes it again on a coarser k-mesh, and its energy is corrected to the usual mesh by the change that r²SCAN shows between the two. In HSE06, where we tested it, that leaves an error of about 2 meV per atom in an insulator, and up to 20 in a metal. Where both functionals give a crystal no moments and a gap of over 0.15 eV, and r²SCAN shows that the coarser mesh displaces its structure, that is corrected in the same way."}, "values": {"volume_Å3_per_atom": 10.49, "density_g_per_cm3": 2.87, "formation_energy_eV_per_atom": -2.732, "band_gap_eV": 8.95, "least_direct_gap_eV": 8.95, "magnetic_order": "none"}, "structure": {"cell": {"a": 8.076, "b": 7.747, "c": 16.228, "beta": 119.78}, "sites": [["Na", "4e", 0.0034, 0.0025, 0.2496], ["Na", "4e", 0.298, 0.0355, 0.0686], ["Na", "4e", 0.3566, 0.0313, 0.5886], ["Be", "4e", 0.0183, 0.1675, 0.4196], ["Be", "4e", 0.3193, 0.1667, 0.2404], ["Be", "4e", 0.3421, 0.6669, 0.4091], ["P", "4e", 0.0261, 0.7105, 0.9188], ["P", "4e", 0.317, 0.7155, 0.737], ["P", "4e", 0.3403, 0.2123, 0.9085], ["O", "4e", 0.0708, 0.2473, 0.5225], ["O", "4e", 0.1034, 0.5268, 0.9362], ["O", "4e", 0.1183, 0.2323, 0.6864], ["O", "4e", 0.1276, 0.2245, 0.8759], ["O", "4e", 0.1928, 0.6651, 0.4481], ["O", "4e", 0.2089, 0.6625, 0.153], ["O", "4e", 0.2482, 0.7351, 0.8088], ["O", "4e", 0.2757, 0.5304, 0.7], ["O", "4e", 0.3846, 0.0297, 0.8904], ["O", "4e", 0.3925, 0.162, 0.3526], ["O", "4e", 0.4548, 0.2464, 0.5147], ["O", "4e", 0.4692, 0.2484, 0.213]], "relaxed_in": "r²SCAN0", "starting_structure": "a measured one from the Crystallography Open Database", "before_relaxation": {"space_group": "P2_1/c", "cell": {"a": 8.178, "b": 7.818, "c": 16.312, "beta": 120.09}, "sites": [["Na", "4e", 0.0022, 0.0046, 0.2499], ["Na", "4e", 0.2945, 0.0305, 0.0682], ["Na", "4e", 0.3573, 0.0288, 0.5881], ["Be", "4e", 0.0199, 0.1693, 0.419], ["Be", "4e", 0.3191, 0.1699, 0.2411], ["Be", "4e", 0.3419, 0.671, 0.409], ["P", "4e", 0.0256, 0.7098, 0.9187], ["P", "4e", 0.3178, 0.7142, 0.7372], ["P", "4e", 0.3395, 0.2113, 0.9084], ["O", "4e", 0.0699, 0.248, 0.5223], ["O", "4e", 0.1021, 0.5276, 0.9358], ["O", "4e", 0.1193, 0.2314, 0.6855], ["O", "4e", 0.1279, 0.223, 0.8762], ["O", "4e", 0.1922, 0.6674, 0.4473], ["O", "4e", 0.2092, 0.6652, 0.1542], ["O", "4e", 0.2505, 0.7322, 0.8094], ["O", "4e", 0.2775, 0.5298, 0.7006], ["O", "4e", 0.3836, 0.0299, 0.8904], ["O", "4e", 0.3921, 0.1645, 0.353], ["O", "4e", 0.4534, 0.2466, 0.5134], ["O", "4e", 0.4707, 0.2499, 0.2137]]}}, "measured": ["The calculation began from the structure of COD 9009570 (Tschermaks Mineralogische und Petrographische Mitteilungen 20 1 1973)."], "notes_on_the_results": {"notes": ["Relaxed NaBePO₄: space group P2_1/c, 84 atoms in the primitive cell, 10.49 Å³ per atom, 2.87 g/cm³", "Neighbours: Na1 has 12 O at 2.49 to 3.11 Å and 3 Be (1 at 2.92, 1 at 2.98 and 1 at 2.99 Å) [distorted NaO₁₂ icosahedron]. Na2 and Na3 have 6 O at 2.29 to 2.63 Å [more O from 3.09 Å]. Be1, Be2 and Be3 have 4 O at 1.61 to 1.63 Å [BeO₄ tetrahedron, angles 106 to 115°]. P1, P2 and P3 have 4 O at 1.52 to 1.53 Å. O1, O2, O8 and O9 have 1 P at 1.52 to 1.53 Å, 1 Be at 1.62 to 1.63 Å and 2 Na (1 at 2.29 to 2.36 and 1 at 2.61 to 2.82 Å). O3, O4, O7, O11 and O12 have 1 P at 1.52 to 1.53 Å, 1 Be at 1.61 to 1.63 Å and 2 Na at 2.41 to 2.76 Å. O5, O6 and O10 have 1 P at 1.53 Å, 1 Be at 1.61 to 1.62 Å and 2 Na (1 at 2.31 to 2.45 and 1 at 3.00 to 3.11 Å). The shortest Na–Be distance is 2.89 Å, Na–P 3.10 Å, Na–Na 3.38 Å and Be–Be 3.79 Å.", "Formation energy: −2.732 eV per atom, from bcc Na (space group Im-3m), hcp Be (space group P6_3/mmc), black P (space group Cmce; measured enthalpies usually start from red P or else from white P, which lies higher) and O₂ molecules.", "Magnetism: no moments.", "r²SCAN had relaxed the crystal to 10.66 Å³ per atom.", "Band gap (r²SCAN0): 8.95 eV, direct, at Γ. On this structure r²SCAN's gap is 6.65 eV, and direct."]}, "run_times": {"this_calculation": ["The learned potential PET-MAD, first guess at the structure, which DFT may not use (84 atoms): 14 s on 4 vCPUs (Intel Xeon).", "r²SCAN single point, 3 runs (84 atoms): from 19 s (12 k-points, spin-polarised) to 26 s (48 k-points) on 16 vCPUs (AMD EPYC), summing to 70 s.", "r²SCAN single point (84 atoms, 4 k-points): 37 s on 4 vCPUs (AMD EPYC).", "r²SCAN relaxation (84 atoms, 12 k-points, 5 steps): 13 s on 16 vCPUs (AMD EPYC).", "r²SCAN0 relaxation (84 atoms, 4 k-points, 5 steps): 76 s on 16 vCPUs (AMD EPYC).", "r²SCAN single point with band energies, 2 runs (84 atoms, 12 k-points): 15 s (bands at 5 k-points) and 33 s (bands at 26 k-points) on 16 vCPUs (AMD EPYC).", "r²SCAN0 single point (84 atoms, 8 k-points): 38 s on 32 vCPUs (AMD EPYC).", "Together these used 79 vCPU-minutes."]}}